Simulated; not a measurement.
{"series": "The size of Ir on a site of Al in metals", "what_changes": "the host", "about": "These values are gathered from the members' own records, and the series may have further members that aren't given here. A pair of members is compared in the methods that have both. The methods disagree on it if two put it in opposite orders, each by more than any stated margin, and it's otherwise too close to tell if one is within that margin. Signs are counted likewise. A percentage is null where the mean size is within the margin. Agreement between methods doesn't show that they're right.", "quantities": [{"quantity": "the relaxation volume, in Å³", "methods_and_checks": ["Plane-wave PAW DFT, from supercells' stresses, with each method on its own lattice. On about 4×4×4 k-points the main method (PBEsol, or RPBE in Fe, Co and Ni) missed 63 measured volumes of solutes and vacancies in elemental metals by just over 25% of their mean size on average, with every clear sign right, which narrowly fails a mark that was set beforehand. It was worst in iron and for both vacancies that were checked, whose contractions came out about twice the measured ones. No compound was checked. The series' departures from straight lines depend on the k-mesh, and are unsure."], "members": [{"member": "B2 NiAl", "PBEsol": 1.6, "r²SCAN": 1.8, "RPBE": 1.8}, {"member": "B2 RuAl", "PBEsol": 2.4, "r²SCAN": 2.9, "RPBE": 2.6}, {"member": "L1₂ Al3Sc", "PBEsol": -3.8, "r²SCAN": -3.6, "RPBE": -4.0}, {"member": "θ-phase CuAl2", "PBEsol": -5.6, "r²SCAN": -5.1, "RPBE": -5.6}], "agreement": {"margin": 0.7, "all methods": {"on_each_member's_sign": {"agree": 4, "disagree": 0}, "on_each_pair's_order": {"agree": 6, "disagree": 0}}, "r²SCAN against PBEsol": {"on_each_member's_sign": {"agree": 4, "disagree": 0}, "on_each_pair's_order": {"agree": 6, "disagree": 0}, "mean_difference": 0.35, "mean_absolute_difference_as_percent_of_the_mean_size": 10.4, "mean_absolute_difference_in_changes_between_members_as_percent_of_their_mean_size": 4.1}, "RPBE against PBEsol": {"on_each_member's_sign": {"agree": 4, "disagree": 0}, "on_each_pair's_order": {"agree": 6, "disagree": 0}, "mean_difference": 0.05, "mean_absolute_difference_as_percent_of_the_mean_size": 4.5, "mean_absolute_difference_in_changes_between_members_as_percent_of_their_mean_size": 4.8}}}]}